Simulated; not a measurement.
{"formula": "YScNi2Ga2", "space_group": "P-3m1", "property": "plasma frequency and Fermi velocity", "method": {"name": "r²SCAN", "program": "The DFT code and BoltzTraP2 26.3.1", "known_error": "In our tests on 28 metals, its plasma frequencies missed the measured ones by 13% in the median and were mostly too high, most of all in the magnets Fe and FeSn, at 1.7 and 2.6 times the measured."}, "notes": ["BoltzTraP2 interpolated the bands from 231 irreducible k-points. The sums over the Fermi surface are at 300 K, without spin–orbit coupling. The plasma frequency is Drude's, unscreened. All electrons are taken to have one mean free path λ, which isn't calculated. Correlations that make electrons heavier are left out."], "values": {"plasma_frequency_eV": 4.35, "rms_fermi_velocity_1e5_m_per_s": 4.42, "resistivity_times_mean_free_path_1e-16_ohm_m2": 12.1, "lowest_plasma_frequency_eV": 4.3, "highest_plasma_frequency_eV": 4.43, "resistivity_times_mean_free_path_along_best_axis_1e-16_ohm_m2": 10.2, "resistivity_times_mean_free_path_along_worst_axis_1e-16_ohm_m2": 13.3}, "structure": {"cell": {"a": 4.222, "c": 6.617}, "sites": [["Y", "1a", 0, 0, 0], ["Sc", "1b", 0, 0, 0.5], ["Ni", "2d", "1/3", "2/3", 0.2961], ["Ga", "2d", "1/3", "2/3", 0.7139]], "relaxed_in": "r²SCAN", "starting_structure": "a calculated one from the Alexandria database"}, "ground_state": {"method": "r²SCAN", "program": "dft", "energy_above_hull_meV_per_atom": 8, "magnetic_order": "none"}, "notes_on_the_results": {"notes": ["The plasma frequency is 4.30 eV in the ab plane and 4.43 along c, with a root mean square of 4.35. On their own k-mesh, these sums have 0.63 states per eV and atom at the Fermi level.", "The resistivity times λ is 13.3 × 10⁻¹⁶ Ω m² in the ab plane and 10.2 along c, with a harmonic mean of 12.1."]}, "run_times": {"this_property": ["r²SCAN single point with band energies, 3 runs (6 atoms, 450 k-points): from 10 s (bands at 94 k-points) to 22 s (bands at 320 k-points) on 4 vCPUs (AMD EPYC), summing to 48 s.", "BoltzTraP2, band interpolation and Boltzmann transport, 2 runs (6 atoms, 6 bands): 6 s (231 irreducible k-points) and 7 s (94 irreducible k-points) on 4 vCPUs (AMD EPYC).", "Together these used 4.1 vCPU-minutes."]}}